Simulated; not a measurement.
{"formula": "NiSb2Se4", "space_group": "C2/m", "property": "Mössbauer parameters", "of": {"nucleus": "121Sb"}, "method": {"name": "r²SCAN+rVV10", "program": "dft", "known_error": "In our tests its isomer shifts missed 16 measured ones by 0.5 mm/s on average, and its quadrupole couplings missed 83 measured ones of various elements, three of them Sb's, by 10% in the median."}, "notes": ["The parameters are for atoms at rest. Velocities are for the γ ray of 37.13 keV. The coupling is eQVzz, for the ground level's tabulated quadrupole moment Q of −543 mb (Stone, IAEA, INDC(NDS)-0833, 2021). A site's number counts its element's sites in the structure's order.", "The hyperfine field rests on the calculated magnetic order, leaves out its orbital and dipolar parts, and isn't given as a value. At Sb in Pd₂MnSb it was 15% too large (Phys. Rev. C 13, OSTI 7362589).", "The isomer shift is against InSb, from the density at the nucleus by a straight line that is fitted to the measured shifts of 16 sites. In our tests that line put InSb itself at +0.47 mm/s, and not at zero. How well it ranks similar crystals hasn't been tested.", "Spin–orbit coupling is left out, which can move the gradients at and beside Sb. In our tests it moved some heavy elements' by next to nothing, and Bi's in Bi₂Se₃ by over half.", "The gradients are those of the magnetic state, whose order, uneven filling of the orbitals or slight distortion can give a site a gradient or an asymmetry that the structure's symmetry forbids.", "The remaining notes are on the crystal's structure and ground state.", "Without a U, the gap in r²SCAN+rVV10 of a compound with moments on an open d shell can be several times too narrow.", "r²SCAN+rVV10 can choose the wrong magnetic order, or give one to a crystal that really has none."], "structure": {"cell": {"a": 12.533, "b": 3.896, "c": 15.464, "beta": 113.26}, "sites": [["Ni", "2a", 0, 0, 0], ["Ni", "2d", 0, 0.5, 0.5], ["Sb", "4i", 0.1486, 0, 0.3737], ["Sb", "4i", 0.2229, 0, 0.8664], ["Se", "4i", 0.1456, 0, 0.5433], ["Se", "4i", 0.1447, 0, 0.1638], ["Se", "4i", 0.3869, 0, 0.0368], ["Se", "4i", 0.486, 0, 0.3302]], "relaxed_in": "r²SCAN+rVV10", "starting_structure": "a guess, made by putting other elements into another crystal's structure, and relaxing or resizing it with learned potentials"}, "values": {"sites": {"Sb1": {"isomer_shift_mm_per_s": -6.09, "quadrupole_coupling_mm_per_s": 5.82, "Vzz_1e21_V_per_m2": -13.3, "asymmetry": 0.17, "Vzz_axis": "at 38° to its shortest bond (to Se)", "contact_hyperfine_field_T": null}, "Sb2": {"isomer_shift_mm_per_s": -5.57, "quadrupole_coupling_mm_per_s": 8.28, "Vzz_1e21_V_per_m2": -18.9, "asymmetry": 0.13, "Vzz_axis": "at 28° to its shortest bond (to Se)", "contact_hyperfine_field_T": null}}, "mean_isomer_shift_mm_per_s": -5.83}, "ground_state": {"method": "r²SCAN+rVV10", "program": "dft", "energy_above_hull_meV_per_atom": 18, "magnetic_order": "antiferromagnetic"}, "notes_on_the_results": {"notes": ["At Sb1 the calculation gives a contact hyperfine field of size 13.4 T.", "At Sb2 the calculation gives a contact hyperfine field of size 12.8 T.", "By Löwdin's projections, Sb1's valence shell holds 1.89 s and 2.50 p electrons, of which the p orbital along the axis of Vzz holds 0.90 electrons, and the two across it 0.80 each on average; Sb2's valence shell holds 1.88 s and 2.52 p electrons, of which the p orbital along the axis of Vzz holds 0.94 electrons, and the two across it 0.79 each on average. These counts move charge from anions to cations, so they compare only between sites with like neighbours, and to about 0.03 electron. In our tests an imbalance of under 0.2 electron followed the gradient poorly. In a few test crystals an s electron was worth about −19 mm/s of shift, and a p electron +1."]}, "run_times": {"this_property": ["r²SCAN+rVV10 single point with electric field gradients (28 atoms, 60 k-points, spin-polarised): 2.5 min on 16 vCPUs (AMD EPYC).", "r²SCAN+rVV10 single point (28 atoms, 60 k-points, spin-polarised): 2.5 min on 16 vCPUs (AMD EPYC).", "Together these used 79 vCPU-minutes."]}}